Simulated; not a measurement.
{"formula": "Sr5IrAg", "space_group": "C2/c", "property": "Mössbauer parameters", "of": {"nucleus": "193Ir"}, "method": {"name": "r²SCAN", "program": "dft", "known_error": "These runs use's own PAW data, which differ from the ground state's."}, "notes": ["Spin–orbit coupling is left out, which can move the gradients at and beside Ir. In our tests it moved some heavy elements' by next to nothing, and Bi's in Bi₂Se₃ by over half.", "Where the asymmetry is near 1, the signs and Vzz's axis say little."], "structure": {"cell": {"a": 13.146, "b": 9.286, "c": 11.062, "beta": 113.62}, "sites": [["Sr", "4e", 0, 0.0897, 0.25], ["Sr", "8f", 0.0489, 0.2994, 0.966], ["Sr", "8f", 0.2359, 0.0693, 0.6379], ["Ir", "4a", 0, 0, 0], ["Ag", "4e", 0, 0.4391, 0.25]], "relaxed_in": "r²SCAN", "starting_structure": "a calculated one from the Alexandria database"}, "values": {"sites": {"Ir": {"isomer_shift_mm_per_s": 3.0, "quadrupole_splitting_mm_per_s": -0.67, "Vzz_1e21_V_per_m2": -3.82, "asymmetry": 0.96, "Vzz_axis": "at 63° to its shortest bond (to Sr)"}}}, "ground_state": {"method": "r²SCAN", "program": "dft", "energy_above_hull_meV_per_atom": 78, "magnetic_order": "none"}, "notes_on_the_results": {"notes": ["The parameters are for atoms at rest. Velocities are for the γ ray of 73 keV. The splitting has the sign of eQVzz, for the ground level's tabulated quadrupole moment Q of +751 mb (Stone, IAEA, INDC(NDS)-0833, 2021).", "By Löwdin's projections in the DFT code, Ir's d orbitals hold 8.39 electrons, and dxy + dx²−y² − (dxz + dyz)/2 − dz² is 0.00, with z along the axis of Vzz. These counts move charge from anions to cations, so they compare only between sites with like neighbours, and to about 0.03 electron. A positive imbalance makes Vzz more positive, but uneven p orbitals, which aren't counted, often outweigh it.", "The isomer shift is against Ir metal, from the density at the nucleus by a straight line that is fitted to the measured shifts of 7 sites. So few sites make the known error itself unsure, and five of them are complex ions, which we calculated in salts of our own choice."]}, "run_times": {"this_property": ["r²SCAN single point with electric field gradients (14 atoms, 320 k-points): 1.8 min on 16 vCPUs (Intel Xeon).", "r²SCAN single point with electric field gradients on a coarser k-mesh as a check (14 atoms, 144 k-points): 99 s on 4 vCPUs (Intel Xeon).", "r²SCAN single point (14 atoms, 144 k-points): 39 s on 16 vCPUs (Intel Xeon).", "Together these used 45 vCPU-minutes."]}}